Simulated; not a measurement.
{"property": "XPS core-level shifts at a defect", "host": "diamond", "formula": "C", "space_group": "Fd-3m", "defect": "O on a site of C", "symbol": "O_C(+2)", "charge": 2, "series": ["Core-level shifts of O in diamond"], "method": "Every value is calculated by DFT, and not measured, in the plane-wave PAW program VASP 6.6.1. The cell has 216 sites, on a lattice from r²SCAN in our DFT code, with one mean-value k-point, a cutoff of 410 eV and the PAW files C and O. The start is the lowest state of this charge in an earlier search of many sites, shapes and spins, in r²SCAN and HSE06. Its relaxation is in the meta-GGA r²SCAN, as a closed shell. That state's bonds, charges and core levels are used to choose at most three atoms, within 5.5 Å of the defect. On that structure, r²SCAN, the screened hybrid HSE06 and the GGA PBEsol give each one's binding energy as the difference of two total energies (ΔSCF), without and with a whole core hole. Its electron leaves the cell, the valence electrons relax, and the atoms and the other core electrons are held. The hole has no spin, and there is no spin–orbit coupling. Such an energy holds a constant of the PAW file, so only its shift is given, from a reference in the same supercell. Our own code aligns each cell with the perfect one by its far atoms' core levels, and takes out the potential of a charged defect's images, as Kumagai and Oba's point charges (Phys. Rev. B 89, 195205) in the crystal's calculated static permittivity. The warm-ups start from neutral atoms' density, which in a charged cell draws a harmless warning from VASP's mixer (BRMIX).", "definitions": "A positive shift is to a higher binding energy. It's that between two peaks of one sample, with one Fermi level, in the limit of few defects. A defect that moves the Fermi level also moves all the peaks together, which isn't counted. A charged defect's own potential is counted, with no screening by free carriers or by a nearby defect of the other sign. The initial-state part is from the Kohn–Sham core level in the ground state, and the screening part is the rest, which is negative where the electrons screen the hole better than at the reference. The final state is the one that an SCF with a closed shell reached, and there are no satellites, widths or intensities. Few atoms lie beside a dilute defect, so a shift doesn't show that its peak could be seen. A small v is a vacancy.", "lab_check": "This method missed its lab check, whose mark was a mean miss of 25%. On 36 shifts of a host's atom with one or two known bonds changed, r²SCAN's mean miss was 0.63 eV, or 56% of the measured shifts' mean size (59% in HSE06 and 52% in PBEsol). Of the 34 that were measured at 0.3 eV or more, it gave 33 the right sign and 1 almost no shift, but it gave the smaller shift of Si–H in silicon the wrong sign. All are lines of O, C, Si, Ge or As, so no metal's line was checked, and none was measured at a lone defect in a bulk crystal. They are of the same bond at a surface, at an interface or in a film, where its strain, screening and charge differ. Our shift was too large in 13 of the 14 where our defect was charged (mostly O–H), and too small in 15 of the 22 where it was neutral. On 6 shifts between two forms of a guest, mostly in heavily doped or implanted samples, r²SCAN's mean miss was 2.55 eV (89%), with every sign right. Most of that miss is from two shifts in SiO₂ between forms of opposite charge, which it made about 2.5 times too large.", "known_error": "In our tests in r²SCAN, a cell about twice as large moved 35 shifts at 16 charged defects by a mean 0.02 eV (1.5% of their mean size) and at most 0.08, and 12 shifts at 6 neutral ones by a mean 0.04 eV (6%) and at most 0.15, at a deep defect in silicon. A cutoff of 600 eV with harder PAW files for the light elements moved 20 shifts by a mean 0.01 eV (0.7%). Like atoms' core levels in the perfect cells differ by up to 0.04 eV, and mostly by under 0.01, so a shift of under 0.1 eV means little. Searching 61 defects again, with three times the random moves, found a lower state at 7 of their 183 stable charges (4%).", "notes": ["With one k-point, atoms that should be alike beside a deep defect in silicon can differ in their places and shifts, and the most shifted of them is the one given. This host has shown the same error."], "lines": [{"line": "O 1s", "atom": "O1", "which": "the defect's own O", "neighbours_in_r²SCAN": "4 C at 1.67 Å", "against": "the line of O_i(0) in the same crystal", "note": "With the hole the far atoms feel only part of the charge that they do of a hole in the perfect crystal (51% in r²SCAN and 69% in HSE06). So some charge may have fallen towards that hole, or another final state may lie close by, and this shift is less sure.", "shift_eV": {"r²SCAN": 4.4, "HSE06": 4.66}, "no_value": {"PBEsol": "With the core hole, the far atoms feel about half of the usual charge or less, by a rough test of ours. So unless a filled defect level is only polarised, the valence band may have given the defect much of an electron, leaving a hole spread over the cell, whose energy this cell can't give."}, "agreement_between_methods": "The two methods agree on the sign. They span 0.26 eV, or 6% of their mean size.", "parts_in_r²SCAN_eV": {"initial_state": 6.72, "screening": -2.32}, "alignment_and_images_included_in_r²SCAN_eV": 1.18, "reference_sites_in_r²SCAN": [{"neighbours": "2 C at 1.27 Å"}]}, {"line": "C 1s", "atom": "C5", "which": "the C whose bonds the defect changes most, or one of several such, which is on or near a site of its own, 1.7 Å from the nearest part of the defect", "neighbours_in_r²SCAN": "3 C at 1.51 Å and 1 O at 1.67 Å", "against": "the line of C in the perfect crystal", "no_value": {"r²SCAN": "With the core hole, the far atoms feel about half of the usual charge or less, by a rough test of ours. So unless a filled defect level is only polarised, the valence band may have given the defect much of an electron, leaving a hole spread over the cell, whose energy this cell can't give."}}], "structure_in_r²SCAN": {"shape": "One O lies on a 4-fold site of C, with 4 C at 1.67 Å.", "largest_force_eV_per_Å": 0.02, "triplet_above_the_closed_shell_at_this_structure_and_k_point_eV": 1.68, "nearest_and_most_shifted_atoms": {"columns": "atom, x, y and z (Å from the defect's middle), and initial-state shift (eV; C 1s and O 1s) from its own site in the perfect crystal, or for one of the defect's own atoms from its reference", "rows": ["O1 0.000 0.000 0.000 +6.72", "C2 0.963 -0.962 -0.963 +3.73", "C3 -0.965 -0.960 0.965 +3.75", "C4 -0.966 0.967 -0.963 +3.75", "C5 0.963 0.967 0.966 +3.75", "C6 1.782 -1.781 0.007 +1.82", "C7 -0.006 -1.781 -1.782 +1.82", "C8 1.782 0.008 -1.782 +1.82", "C9 -1.785 -1.781 -0.004 +1.82", "C10 0.004 -1.780 1.785 +1.82", "C11 -1.785 -0.002 -1.782 +1.82", "C12 1.782 -0.002 1.785 +1.82", "C13 0.004 1.786 -1.782 +1.83", "C14 1.782 1.786 -0.003 +1.83", "C15 -1.784 0.009 1.785 +1.83", "C16 -1.784 1.786 0.007 +1.83", "C17 -0.007 1.786 1.785 +1.83"]}, "references": {"O_i(0)": "One O lies 0.88 Å from a 4-fold site of C, with 2 C at 1.27 Å. Of the host's other atoms, these have drawn apart: C–C from 1.54 to 2.38 Å."}, "primitive_cell_Å": ["0.0000 1.7799 -1.7799", "-1.7799 -1.7799 0.0000", "0.0000 1.7799 1.7799"], "supercell_matrix": [[-3, 0, 3], [-3, 0, -3], [-3, -6, -3]], "nearest_image_Å": 10.7}, "run_times": ["r²SCAN relaxation in VASP, with core levels and a triplet's single point, 2 runs (216 to 217 atoms): 361 to 372 s each on 16 vCPUs (AMD EPYC).", "r²SCAN relaxation of the perfect cell in VASP, with core levels and Bader charges (216 atoms): 156 s on 16 vCPUs (AMD EPYC).", "r²SCAN single point in VASP, and its Bader charges in critic2 (216 atoms): 141 s on 16 vCPUs (AMD EPYC).", "r²SCAN single points without a core hole and with each, in VASP, from a semilocal warm-up, 3 runs (216 to 217 atoms): 153 to 286 s each on 16 vCPUs (AMD EPYC).", "HSE06 single point without a core hole, in VASP, from a semilocal warm-up, 3 runs (216 to 217 atoms): 287 to 385 s each on 16 vCPUs (AMD EPYC).", "HSE06 single point with a core hole, in VASP, from a semilocal warm-up, 3 runs (216 to 217 atoms): 233 to 319 s each on 16 vCPUs (AMD EPYC, Intel Xeon).", "PBEsol single points without a core hole and with each, in VASP, from a semilocal warm-up, 3 runs (216 to 217 atoms): 142 to 163 s each on 16 vCPUs (AMD EPYC).", "PBEsol single point without a core hole, in VASP, from a semilocal warm-up (216 atoms): 80 s on 16 vCPUs (AMD EPYC)."]}